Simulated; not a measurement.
{"formula": "TiPt", "space_group": "Pmma", "property": "electron–phonon coupling and superconductivity", "method": {"name": "An attempt at harmonic phonons and their coupling to the electrons by linear response in r²SCAN, without spin–orbit coupling", "program": "dft", "known_error": "In our tests, several metals that have been made had an imaginary phonon in PBEsol, and of the 48 that didn't, three had one in r²SCAN."}, "notes": ["The run wasn't on the structure given, but on the one to which it relaxes again in r²SCAN without moments.", "The remaining notes are on the crystal's structure and ground state.", "A real form can lie above another if it is made at high pressure or temperature. DFT can also misrank two forms, as r²SCAN puts rutile above anatase, and hcp Co above bcc."], "caution": "The crystal's structure or ground state is in some doubt; see the notes after the results.", "structure": {"cell": {"a": 4.594, "b": 2.774, "c": 4.854}, "sites": [["Ti", "2e", 0.25, 0, 0.1992], ["Pt", "2f", 0.25, 0.5, 0.687]], "relaxed_in": "r²SCAN", "starting_structure": "a calculated one from the Materials Project"}, "values": {"electron_phonon_coupling_lambda": null, "superconducting_temperature_K": null}, "ground_state": {"method": "r²SCAN", "program": "dft", "energy_above_hull_meV_per_atom": 7, "magnetic_order": "antiferromagnetic", "kind_of_order_is_decided_in_this_method": false}, "notes_on_the_results": {"notes": ["No value is given. The ground state has moments, which a run in PBEsol didn't keep, and this calculation is of the crystal without them.", "In r²SCAN it has an imaginary harmonic phonon, of 4.9i meV at q = (0, 0, 0.5) in the reciprocal axes of the cell that is given. The crystal may distort, or be held by its atoms' own motion, or the functional may be wrong. A mode this small can also come from too few k-points. In that phonon, Ti has 77% of the atoms' mean square displacement and Pt 23%. That displacement is 100% along b. Of the mean square motion between Ti and its nearest neighbours (Ti and Pt), 10% is along the bonds and the rest across them.", "The remaining notes are on the crystal's structure and ground state.", "The crystal lies 7 meV per atom above another structure of this formula, one built by analogy in space group P2_1/m.", "The magnetic order is undecided, since the lowest states are too close to rank with confidence. DFT often gives a metal weak moments that the real one lacks, so this one's may not be real."]}, "run_times": {"this_property": ["r²SCAN single point (4 atoms, 144 k-points): 3 s on 4 vCPUs (Intel Xeon).", "r²SCAN relaxation (4 atoms, 600 k-points, 6 steps): 8 s on 4 vCPUs (Intel Xeon).", "r²SCAN relaxation (4 atoms, 3,400 k-points, 4 steps): 13 s on 16 vCPUs (AMD EPYC).", "r²SCAN DFPT electron–phonon coupling with its ground state, Boltzmann resistivity and Eliashberg equations, stopped early after an imaginary phonon (4 atoms, 648 k-points, 24-point q-mesh): 59 s on 60 vCPUs (Intel Xeon).", "Together these used 63 vCPU-minutes."]}}